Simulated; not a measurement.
{"formula": "CaPbI4", "space_group": "C2/m", "property": "orbital make-up of the electronic states", "method": {"name": "r²SCAN+rVV10, with Löwdin's projections of the states", "program": "our DFT code", "known_error": "In our tests on 61 crystals, our DFT code and VASP agreed within 0.05 eV on a centre and 1 point on a share nine times in ten, but another choice of orbitals often changes a share by 10 to 60% of itself, and typically moves a centre by 0.1 eV, or by 0.3 for an early metal's d and 0.7 for a metal's p."}, "notes": ["Our DFT code projects the states on free atoms' orbitals, made orthogonal by Löwdin's method, and our own script averages over energy, so counts and shares are approximate.", "A shell's centre is the mean energy of the middle 80% of its filled states, over all its element's atoms, and its marks are the means around their 10% and 90% points. Its count includes its share of the bonds, so a formally empty shell has one too.", "Energies are from the valence-band top, and states are counted down to −17 eV. A shell may have gaps between its marks, so its centre is a mean and needn't be a level. Weight in a distant band can pull a mark far out, and the centre too.", "The shares of the highest filled and the lowest empty state are means over any states that are degenerate with them. Those within 0.3 eV can differ, since a flatter band nearby can outweigh that state.", "The rest of the states lies in shells that aren't named, such as most elements' outer s, or in no orbital, as between the atoms. Most metals' empty p shells aren't projected on, so their neighbours' counts and shares take in part of that weight.", "The empty d shell of Ca is projected on for the shares, and not for the counts.", "The d shell of Ca is wide enough to take in part of the neighbours' states, so its weight in the filled states can be too high.", "These states are calculated without spin–orbit coupling, which would split I 5p and Pb 6p.", "The remaining notes are on the crystal's structure and ground state.", "Without spin–orbit coupling, the gap in r²SCAN+rVV10 of a halide of Tl or Pb is typically about 10% too narrow.", "With spin–orbit coupling a gap in r²SCAN+rVV10 is usually too narrow, so it needn't be nearer the real one than the gap without."], "values": {"filled_shells": {"Pb 6s": {"electrons_per_atom": 2.0, "centre_eV": -6.86, "lower_mark_eV": -8.6, "upper_mark_eV": -1.3}, "Pb 6p": {"electrons_per_atom": 1.6, "centre_eV": null, "lower_mark_eV": null, "upper_mark_eV": -1.5}, "I 5p": {"electrons_per_atom": 5.5, "centre_eV": -1.58, "lower_mark_eV": -2.7, "upper_mark_eV": -0.7}}, "shares_within_0.3_eV_of_the_valence_band_top_percent": {"I 5p": 83, "Pb 6s": 14, "Ca 3d": 2, "the rest": 1}, "shares_within_0.3_eV_of_the_conduction_band_bottom_percent": {"Pb 6p": 73, "I 5p": 13, "Ca 3d": 1, "the rest": 13}, "shares_of_the_highest_filled_state_percent": {"I 5p": 84, "Pb 6s": 15, "the rest": 1}, "shares_of_the_lowest_empty_state_percent": {"Pb 6p": 76, "I 5p": 10, "the rest": 14}}, "structure": {"cell": {"a": 15.999, "b": 4.51, "c": 7.888, "beta": 119.18}, "sites": [["Ca", "2a", 0, 0, 0], ["Pb", "2d", 0, 0.5, 0.5], ["I", "4i", 0.1311, 0, 0.8072], ["I", "4i", 0.3718, 0, 0.7138]], "relaxed_in": "r²SCAN+rVV10", "starting_structure": "a calculated one from the Materials Project"}, "ground_state": {"method": "r²SCAN+rVV10", "program": "our DFT code", "energy_above_hull_meV_per_atom": 1, "magnetic_order": "none"}, "notes_on_the_results": {"notes": ["Part of Pb 6p lies far down, among the s bands, which pull its lower mark down to −11.3 eV, and can pull its centre too, which comes out at −3.24 eV, so neither is given as a value."]}, "run_times": {"this_property": ["Our DFT code, r²SCAN+rVV10 single point with density of states, 2 runs (6 atoms, 144 k-points, 1,352-point k-mesh for the density of states): 51 to 62 s each on 16 vCPUs (Intel Xeon).", "Of these, the runs added for the analysis of the shells (methods run: r²SCAN+rVV10) used 17 vCPU-minutes.", "Of these, the runs added for the analysis of the band edges (methods run: r²SCAN+rVV10) used 14 vCPU-minutes.", "A calculation may also rest on runs that weren't added for it."]}}